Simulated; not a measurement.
{"formula": "Ca2AsN3", "space_group": "Cmce", "property": "electric field gradients and quadrupole couplings", "method": {"name": "r²SCAN", "program": "dft", "known_error": "In our tests on 74 crystals, 83 quadrupole couplings of various elements lay typically 10% from the measured ones, and within 25% four times in five, though small ones can be far off."}, "notes": ["The gradients are for atoms at rest. Vzz is the tensor's principal value of largest size. A coupling is the size of eQVzz/h, for the isotope's tabulated quadrupole moment Q (Stone, IAEA, INDC(NDS)-0833, 2021). A site's number counts its element's sites in the structure's order.", "The remaining notes are on the crystal's structure and ground state.", "The gap in r²SCAN is typically 20 to 30% too narrow, by our tests."], "caution": "Some of these results are doubtful; see the notes after them.", "structure": {"cell": {"a": 5.425, "b": 10.649, "c": 11.412}, "sites": [["Ca", "8f", 0, 0.0419, 0.1443], ["Ca", "8f", 0, 0.1355, 0.5738], ["As", "8f", 0, 0.2464, 0.3387], ["N", "8e", 0.25, 0.3092, 0.25], ["N", "8f", 0, 0.0815, 0.3582], ["N", "8f", 0, 0.1558, 0.9646]], "relaxed_in": "r²SCAN", "starting_structure": "a guess, made by putting other elements into another crystal's structure, and relaxing or resizing it with learned potentials"}, "values": {"sites": {"Ca1": {"Vzz_1e21_V_per_m2": -4.23, "asymmetry": 0.07, "isotope": "43Ca", "quadrupole_coupling_size_MHz": 4.17, "highest_NQR_line_MHz": 0.893}, "Ca2": {"Vzz_1e21_V_per_m2": -2.64, "asymmetry": 0.34, "isotope": "43Ca", "quadrupole_coupling_size_MHz": 2.61, "highest_NQR_line_MHz": 0.552}, "As": {"Vzz_1e21_V_per_m2": -9.59, "asymmetry": 0.77, "Vzz_axis": "at 28° to its shortest bond (to N)", "isotope": "75As", "quadrupole_coupling_size_MHz": 72.1, "highest_NQR_line_MHz": 39.4}, "N1": {"Vzz_1e21_V_per_m2": 6.18, "asymmetry": 0.88, "isotope": "14N", "quadrupole_coupling_size_MHz": 3.05, "highest_NQR_line_MHz": 2.96}, "N2": {"Vzz_1e21_V_per_m2": 6.2, "asymmetry": 0.28, "isotope": "14N", "quadrupole_coupling_size_MHz": 3.07, "highest_NQR_line_MHz": 2.51}, "N3": {"Vzz_1e21_V_per_m2": 5.82, "asymmetry": 0.19, "isotope": "14N", "quadrupole_coupling_size_MHz": 2.88, "highest_NQR_line_MHz": 2.3}}}, "ground_state": {"method": "r²SCAN", "program": "dft", "energy_above_hull_meV_per_atom": 0, "magnetic_order": "none"}, "notes_on_the_results": {"notes": ["By Löwdin's projections, As's p orbital along the axis of Vzz holds 0.80 electrons, and the two across it 0.79 each on average. These counts move charge from anions to cations, so they compare only between sites with like neighbours, and to about 0.03 electron. In our tests an imbalance of under 0.2 electron followed the gradient poorly.", "Where the asymmetry is near 1, Vzz's sign and axis say little."]}, "run_times": {"this_property": ["r²SCAN single point with electric field gradients (24 atoms, 144 k-points): 9 s on 16 vCPUs (AMD EPYC).", "r²SCAN single point (24 atoms, 144 k-points): 12 s on 16 vCPUs (AMD EPYC).", "Together these used 5.6 vCPU-minutes."]}}